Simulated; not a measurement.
{"formula": "TiAl", "space_group": "P4/mmm", "property": "the elastic constants, and the bulk, shear and Young's moduli", "method": {"name": "small strains, starting from the crystal as relaxed in LDA", "program": "our DFT code", "run_in": "LDA", "as_run": ["Our DFT code strained the relaxed crystal, in LDA."], "in_general": "The cell is strained slightly along each independent direction, its atoms are relaxed, and the elastic constants are read from the stresses, in the ground state's own method and magnetic order. The moduli are Hill's means for a dense polycrystal at 0 K. They say how a perfect crystal gives at first, and nothing of when it yields or breaks. Our DFT code, VASP or ABINIT gives the forces and stresses, and our own scripts fit the constants to them. Outside our DFT code they also relax the atoms, and they correct VASP's stress for its cutoff."}, "notes": ["Our DFT code strained the relaxed crystal, in LDA."], "values": {"bulk_modulus_in_GPa": 128, "shear_modulus_in_GPa": 72, "Young's_modulus_in_GPa": 181}, "structure": {"cell": {"a": 2.766, "c": 4.001}, "sites": [["Ti", "1a", 0, 0, 0], ["Al", "1d", 0.5, 0.5, 0.5]], "relaxed_in": "LDA", "starting_structure": "a calculated one from the Materials Project"}, "notes_on_the_results": {"notes": ["Elastic constants in GPa (atoms relaxed under strains of about 2%, x along a and y in the plane of a and b): C₁₁ = 217, C₁₂ = 68.7, C₁₃ = 100, C₃₃ = 181, C₄₄ = 126, C₆₆ = 37.7.", "A polycrystal, by Hill's mean: bulk modulus 128 GPa, shear modulus 71.6 GPa, Young's modulus 181 GPa, Poisson's ratio 0.26."]}, "run_times": {"this_calculation": ["Our DFT code, LDA relaxation in a fixed cell for the elastic constants, 4 runs (2 atoms, 16,820 k-points, 1 step): 3 to 8 s each on 16 vCPUs (AMD EPYC), summing to 21 s."]}}